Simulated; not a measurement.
{"material": "amorphous Ta₇₆Co₁₃W₁₁", "nominal_atomic_percent": {"Co": 13.0, "Ta": 76.0, "W": 11.0}, "how_its_cells_were_made": "The learned potential PET-OMat-S 1.0 cooled 6 melts of about 100 atoms (starting temperature 2800 to 3300 K) at 22 to 26 K/ps, with its pressure corrected to DFT's, to 45% of their starting temperature, and then to 300 K in a few ps. VASP, in r²SCAN at one k-point, with collinear spin from a ferromagnetic start, then relaxed each glass's atoms and volume at 0 K. So fast a quench leaves more disorder than a real glass has, and the composition may really crystallise or unmix.", "cell": "Number 1 of 6. One cell's values scatter about the glass's.", "atoms_in_the_cell": {"Co": 13, "Ta": 75, "W": 11}, "structure": {"method": "A learned potential's quench, relaxed in r²SCAN by VASP.", "cubic_cell_side_angstrom": 11.947, "positions_angstrom": {"Co": [[9.04, 9.29, 11.11], [10.21, 9.47, 3.83], [7.86, 3.69, 6.82], [0.86, 3.02, 10.2], [6.27, 1.78, 7.07], [10.96, 2.18, 8.47], [0.09, 10.66, 4.98], [9.49, 10.73, 1.83], [11.74, 8.25, 5.97], [6.98, 7.19, 4.57], [1.79, 2.25, 7.97], [3.65, 6.86, 6.6], [7.28, 9.71, 9.68]], "Ta": [[11.45, 6.15, 1.42], [6.09, 4.17, 8.57], [7.19, 9.12, 6.86], [1.98, 10.96, 11.76], [9.34, 4.35, 2.31], [4.78, 8.75, 8.24], [1.26, 3.35, 5.42], [9.39, 7.55, 5.77], [4.51, 3.1, 0.68], [11.11, 5.52, 4.35], [11.48, 0.89, 6.47], [5.89, 1.96, 10.3], [10.32, 6.96, 10.71], [10.86, 4.43, 9.46], [3.0, 0.96, 1.98], [5.87, 5.17, 11.48], [10.87, 11.07, 11.69], [0.22, 8.14, 3.59], [5.61, 8.05, 11.31], [0.1, 10.84, 2.3], [7.57, 0.11, 2.26], [8.86, 1.43, 6.5], [5.21, 10.85, 3.19], [8.22, 6.6, 0.47], [10.62, 4.01, 6.79], [1.44, 4.71, 8.09], [3.61, 6.22, 0.91], [2.62, 10.68, 8.75], [4.62, 11.08, 6.66], [3.02, 8.54, 10.63], [1.83, 3.98, 0.46], [3.1, 8.07, 3.22], [4.02, 9.61, 1.09], [8.42, 2.4, 9.07], [7.97, 2.41, 3.76], [5.92, 7.67, 2.29], [7.52, 2.65, 0.67], [4.17, 6.24, 9.24], [3.78, 4.21, 6.82], [10.08, 1.43, 1.75], [0.04, 10.14, 7.52], [8.76, 5.74, 8.05], [7.8, 9.53, 3.8], [10.81, 3.96, 0.08], [1.55, 6.29, 5.64], [4.46, 5.92, 4.31], [0.58, 0.41, 9.52], [5.81, 3.52, 5.25], [1.21, 6.17, 10.57], [2.52, 10.74, 3.81], [9.48, 10.49, 6.16], [9.48, 8.79, 8.58], [3.86, 1.3, 4.98], [1.14, 8.4, 0.84], [0.6, 1.4, 0.45], [6.85, 11.92, 5.15], [5.06, 10.85, 10.21], [9.01, 7.02, 3.02], [3.44, 3.81, 9.97], [0.83, 1.14, 3.81], [7.95, 11.92, 11.2], [2.35, 9.23, 6.01], [5.09, 8.73, 5.16], [5.34, 0.32, 0.56], [11.39, 6.81, 8.0], [3.32, 3.56, 3.3], [6.29, 4.68, 2.5], [9.82, 11.6, 8.88], [7.12, 7.09, 9.48], [0.23, 9.13, 10.08], [8.27, 5.01, 4.91], [1.95, 7.78, 8.24], [3.05, 1.3, 10.78], [4.09, 1.46, 8.14], [6.1, 6.32, 6.78]], "W": [[10.31, 1.72, 10.84], [10.29, 8.58, 1.24], [0.25, 3.5, 2.52], [7.05, 9.77, 0.85], [7.13, 11.67, 8.22], [8.33, 4.56, 10.64], [9.82, 0.07, 4.08], [5.54, 1.83, 2.91], [1.98, 0.13, 6.42], [10.54, 2.78, 4.43], [1.72, 5.76, 2.97]]}}, "density": {"method": "The volume that VASP's r²SCAN gave after the learned potential's quench.", "known_error": "Against 31 measured amorphous metals it was 3% high on average, and its root-mean-square error in a change was 9%.", "g_per_cm3": 15.9}}